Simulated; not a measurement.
{"formula": "VCoPt3", "space_group": "C2/c", "property": "plasma frequency and Fermi velocity", "method": {"name": "r²SCAN", "program": "The DFT code and BoltzTraP2 26.3.1", "known_error": "In our tests on 28 metals, its plasma frequencies missed the measured ones by 13% in the median and were mostly too high, most of all in the magnets Fe and FeSn, at 1.7 and 2.6 times the measured."}, "notes": ["BoltzTraP2 interpolated the bands from 2882 irreducible k-points. The sums over the Fermi surface are at 300 K, without spin–orbit coupling. The plasma frequency is Drude's, unscreened. All electrons are taken to have one mean free path λ, which isn't calculated. Correlations that make electrons heavier are left out.", "These are the figures of the magnetic order that is given, and can change much with that order.", "The remaining notes are on the crystal's structure and ground state.", "r²SCAN puts the magnetic metals Cr, Fe and Co too low in energy beside many of their compounds, so one that has been made can seem unstable, most of all where that element is among its competing phases.", "r²SCAN can give a metal moments that are too large, or that the real one lacks, and can choose the wrong order."], "values": {"plasma_frequency_eV": 2.44, "rms_fermi_velocity_1e5_m_per_s": 2.07, "resistivity_times_mean_free_path_1e-16_ohm_m2": 20.0, "lowest_plasma_frequency_eV": 1.66, "highest_plasma_frequency_eV": 3.44, "resistivity_times_mean_free_path_along_best_axis_1e-16_ohm_m2": 11.8, "resistivity_times_mean_free_path_along_worst_axis_1e-16_ohm_m2": 32.9}, "structure": {"cell": {"a": 4.639, "b": 13.871, "c": 4.628, "beta": 108.32}, "sites": [["V", "4e", 0, 0.1474, 0.25], ["Co", "4e", 0, 0.35, 0.25], ["Pt", "4e", 0, 0.5571, 0.25], ["Pt", "4e", 0, 0.7496, 0.25], ["Pt", "4e", 0, 0.9441, 0.25]], "relaxed_in": "r²SCAN", "starting_structure": "a calculated one from the Alexandria database"}, "ground_state": {"method": "r²SCAN", "program": "dft", "energy_above_hull_meV_per_atom": 44, "magnetic_order": "antiferromagnetic"}, "notes_on_the_results": {"notes": ["The plasma frequency is 3.44 eV along [101], 1.82 along b and 1.66 along [10−1], with a root mean square of 2.44. On their own k-mesh, these sums have 0.75 states per eV and atom at the Fermi level.", "The resistivity times λ is 11.8 × 10⁻¹⁶ Ω m² at 2° from [101], 28.7 along b and 32.9 along [10−1], with a harmonic mean of 20.0."]}, "run_times": {"this_property": ["r²SCAN single point with band energies, 23 runs (20 atoms, 378 k-points, spin-polarised): from 90 s (bands at 288 k-points) to 5.2 min (bands at 273 k-points) on 16 vCPUs, summing to 52 min.", "BoltzTraP2, band interpolation and Boltzmann transport, 4 runs (20 atoms): from 6 s (22 bands, 141 irreducible k-points) to 70 s (24 bands, 2,882 irreducible k-points) on 4 vCPUs (AMD EPYC), summing to 98 s.", "Together these used 14 vCPU-hours."]}}